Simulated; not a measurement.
{"formula": "C14H12CoN4O2", "space_group": "C2/c", "property": "magnetic ground state among collinear orders", "method": {"name": "r²SCAN+rVV10", "program": "dft", "known_error": "On insulators without a U in our tests, it told rightly whether a magnet has a net moment or is an antiferromagnet in 124 of 135, missed measured ordered moments by 0.4 μB on average, and gave an order to 9 of 22 that really have none. Its competing phases and elements may have used one too. Put on one zero, their energies agreed within 0.13 meV per atom in nine of ten, but about one magnetic run in fifty ended in another state."}, "notes": ["The moments are spins alone, and a site's is that within a sphere whose radius is about 0.4 of its atom's shortest bond.", "A label such as N1 counts that element's sites, in the structure's order.", "Without a U, the gap in r²SCAN+rVV10 of a compound with moments on an open d shell can be several times too narrow."], "caution": "Some of these results are doubtful; see the notes after them.", "structure": {"cell": {"a": 16.674, "b": 4.362, "c": 18.502, "beta": 96.24}, "sites": [["Co", "4e", 0, 0.0458, 0.25], ["C", "8f", 0.0451, 0.3497, 0.3896], ["C", "8f", 0.0894, 0.4729, 0.9414], ["C", "8f", 0.1134, 0.2887, 0.6554], ["C", "8f", 0.1442, 0.3861, 0.3124], ["C", "8f", 0.1638, 0.355, 0.9274], ["C", "8f", 0.1915, 0.433, 0.8613], ["C", "8f", 0.2134, 0.1603, 0.9818], ["O", "8f", 0.152, 0.4407, 0.6178], ["N", "8f", 0.0713, 0.2824, 0.3253], ["N", "8f", 0.0757, 0.1385, 0.6931], ["H", "8f", -0.0134, 0.2567, 0.3981], ["H", "8f", 0.0666, 0.4263, 0.9929], ["H", "8f", 0.1639, 0.3197, 0.2607], ["H", "8f", 0.1766, 0.0807, 0.0235], ["H", "8f", 0.2354, -0.0393, 0.9544], ["H", "8f", 0.2495, 0.3504, 0.8481]], "relaxed_in": "r²SCAN+rVV10", "starting_structure": "a measured one from the Crystallography Open Database"}, "values": {"magnetic_order": "ferromagnetic", "kind_of_order_is_decided_in_this_method": false, "net_moment_μB_per_formula_unit": 3.0, "magnetisation_T": 0.1, "site_moments_μB": {"Co": 2.38, "N1": 0.03}, "list_of_orders": [{"order": "spins opposed in all of the Co–Co pairs at 4.36 Å, half at 8.62 Å and half at 9.26 Å", "energy_meV_per_magnetic_atom": -0.6}, {"order": "spins opposed in all of the Co–Co pairs at 4.36 Å, half at 8.62 Å and none at 9.26 Å", "energy_meV_per_magnetic_atom": -0.6}, {"order": "spins opposed in all of the Co–Co pairs at 4.36 Å, half at 8.62 Å and all at 9.26 Å", "energy_meV_per_magnetic_atom": -0.6}, {"order": "spins opposed in none of the Co–Co pairs at 4.36 Å, all at 8.62 Å and none at 9.26 Å", "energy_meV_per_magnetic_atom": 0.0}, {"order": "parallel spins", "energy_meV_per_magnetic_atom": 0}]}, "ground_state": {"method": "r²SCAN+rVV10", "program": "dft", "energy_above_hull_meV_per_atom": 192}, "notes_on_the_results": {"notes": ["By their coarse meshes of k-points, the list's energies can be several meV off.", "The lowest orders that were compared lie within 1 meV per magnetic atom of each other, so in this method the crystal would order only below about 10 K, if at all, unless other pairs of spins couple more strongly.", "Its volume ends 9% smaller and its cell's b ends 10% shorter than in the measured structure from which it began. The calculation leaves out thermal and zero-point expansion.", "The magnetic order is undecided, since the lowest states are too close to rank with confidence. One of them has opposed spins and no net moment, and the values are for another.", "No state is clearly lower than this one, of those found from 15 collinear starts. The list's distances and energies, per Co, are from rougher runs with fewer k-points, on the structure relaxed from parallel spins. With the full k-points, and relaxed only where that promised a gain, the best other state lies 0.6 meV per Co lower. That is so slight that parallel spins are shown by convention. The gap depends on the order: in r²SCAN+rVV10 and on the same k-points, another state, with opposed spins and no net moment, has a gap that is 0.13 eV wider. The list leaves out further states, from 0.0 up."]}}